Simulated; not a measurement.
{"material": "CuGa₂ on AlGaAs₂(001)", "family": "metallic compounds on III–V and II–VI semiconductors", "design": {"semiconductor": "AlGaAs2", "face": "(001)", "contact": "CuGa2"}, "name": "CuGa₂ on AlGaAs₂(001)", "semiconductor": "AlGaAs2", "semiconductor_face": "(001)", "contact": "CuGa2", "contact_structure": "relaxed from COD 1524302", "contact_space_group": "P4/mmm", "spin": "none, so any magnetic order is left out", "terminating_element": null, "segregated_element": null, "method": "Periodic cells of alternating semiconductor and contact, each with two interfaces and its own orientation of the contact, which takes the strain. The learned potential PET-MAD chose each cell's endings and arrangement. Our DFT code then relaxed all but the semiconductor's middle in r²SCAN (PAW, 480 eV). A barrier joins r²SCAN's Fermi level to the bulk's HSE06 band edges through the electrostatic potential in that middle, with spin–orbit coupling in the valence edge. It and the interface energy are means of the cell's two interfaces. The interface energy is against the bulk semiconductor and the strained contact, whose strain energy is the learned potential's, at the chemical potentials given, which are in the middle of any range that is left free, and against the pure element for any added atoms. That with no reservoir has each cell at the potentials that favour it least, of those that the two crystals allow with the difference between the two mixed elements held as given. A relaxation has settled once its forces are under 0.12 eV/Å and the next step promises under 0.03 eV, or once they are under 0.35 eV/Å and two steps have gained under 0.03 eV.", "check_against_measurements": {"summary": "This method failed its comparison with measurements on such contacts. Against 47 published barriers of cleanly laid contacts on III–V crystals, nearly all pure metals and two on an antimony-covered face, it was 0.30 eV off (root mean square), and 0.19 eV too low on average. The difference between two contacts on one crystal was 0.22 eV off, which is worse than the 0.17 eV of predicting none, though the difference between two semiconductors under one metal did beat that. These compounds, the ordered alloys and interface energies are unchecked. So these values are this method's, and aren't known to be a real contact's.", "properties": {}}, "notes": ["arsenic's chemical potential is against its layers as r²SCAN relaxed them, which lie much further apart than in grey arsenic", "every interface is clean and at 0 K; the search lets the outer 3 to 4 Å of each crystal mix, which for a reactive metal can take up most or all of the contact, as that may be only 11 Å thick", "the search is short and can miss the lowest arrangement, and the barriers have no image lowering or band bending", "the k-mesh is shifted to leave out the zone's centre, so states at a band's very edge aren't sampled; a negative barrier means that the Fermi level lies in the band, and its size is rough", "VASP supplied the band edges' small steps from the k-mesh to the true extrema, and the spin–orbit shift", "the two mixed elements' chemical potentials differ as the energies of formation of AlAs and GaAs do, or as nearly as the contact allows", "AlGaAs₂ is an ordered crystal, which stands for the alloy with equal parts", "a parent compound's calculated gap is 0.2 to 0.4 eV too narrow, so this crystal's is probably narrower than the real alloy's"], "caution": "Some of these results are doubtful; see the notes after them.", "electron_barrier_eV": 1.0, "hole_barrier_eV": 0.74, "hse06_band_gap_eV": 1.74, "interface_energy_J_per_m2": 0.83, "interface_energy_with_no_reservoir_J_per_m2": 0.92, "values_are": "means over the cells", "cells_without_a_result": 0, "barrier_standard_error_eV": 0.09, "barrier_standard_error_is": "from these cells' scatter", "chemical_potentials_against_the_elements_eV": {"Al": -0.4, "Ga": -0.06, "As": -0.84, "Cu": -0.12}, "cells": [{"contact_face": "(001)", "contact_strains_percent": [0.8, 0.8], "area_angstrom2": 64.5, "formula": "Al16As36Cu16Ga64", "electron_barrier_eV": 1.06, "hole_barrier_eV": 0.68, "interface_energy_J_per_m2": 0.86, "k_mesh": [4, 4, 1], "largest_force_eV_per_angstrom": 0.069, "relaxation_settled": true, "thickest_mixed_layer_angstrom": 0.0, "contact_atoms": 64, "contact_atoms_over_3.6_angstrom_from_the_semiconductors": 56, "structure_from_the_learned_potential": {"lattice_angstrom": [[8.029, 0.0, 0.0], [0.0, 8.029, 0.0], [-2.077, -2.016, 41.178]], "species": ["Ga", "Ga", "Ga", "Ga", "Ga", "Ga", "Ga", "Ga", "Ga", "Ga", "Ga", "Ga", "Ga", "Ga", "Ga", "Ga", "As", "As", "As", "As", "Al", "Al", "Al", "Al", "As", "As", "As", "As", "Ga", "Ga", "Ga", "Ga", "As", "As", "As", "As", "Al", "Al", "Al", "Al", "As", "As", "As", "As", "Ga", "Ga", "Ga", "Ga", "As", "As", "As", "As", "Al", "Al", "Al", "Al", "As", "As", "As", "As", "Ga", "Ga", "Ga", "Ga", "As", "As", "As", "As", "Al", "Al", "Al", "Al", "As", "As", "As", "As", "Ga", "Ga", "Ga", "Ga", "As", "As", "As", "As", "Ga", "Ga", "Ga", "Ga", "Ga", "Ga", "Ga", "Ga", "Ga", "Ga", "Ga", "Ga", "Ga", "Ga", "Ga", "Ga", "Cu", "Cu", "Cu", "Cu", "Cu", "Cu", "Cu", "Cu", "Ga", "Ga", "Ga", "Ga", "Ga", "Ga", "Ga", "Ga", "Ga", "Ga", "Ga", "Ga", "Ga", "Ga", "Ga", "Ga", "Cu", "Cu", "Cu", "Cu", "Cu", "Cu", "Cu", "Cu"], "cartesian_positions_angstrom": [[4.067, 4.032, -16.081], [0.052, 4.032, -16.081], [0.052, 8.046, -16.08], [4.067, 8.046, -16.08], [2.027, 6.043, -15.987], [6.041, 2.029, -15.988], [6.042, 6.043, -15.987], [2.026, 2.029, -15.988], [3.99, 6.023, -14.272], [8.005, 6.023, -14.272], [3.988, 2.009, -14.272], [8.003, 2.009, -14.272], [4.023, 8.03, -12.763], [0.008, 8.03, -12.763], [0.008, 4.015, -12.762], [4.023, 4.015, -12.762], [6.028, 8.037, -11.351], [2.014, 4.022, -11.351], [6.028, 4.022, -11.35], [2.014, 8.037, -11.351], [6.023, 6.031, -9.92], [2.008, 6.03, -9.92], [6.023, 2.016, -9.92], [2.008, 2.016, -9.92], [0.001, 2.01, -8.52], [4.016, 6.026, -8.52], [0.001, 6.026, -8.52], [4.016, 2.011, -8.52], [4.016, 4.019, -7.088], [0.002, 8.033, -7.088], [8.031, 4.018, -7.088], [4.016, 8.033, -7.088], [6.024, 0.001, -5.667], [6.024, 4.015, -5.667], [2.009, 0.001, -5.667], [2.01, 4.015, -5.667], [6.022, 6.022, -4.256], [6.022, 2.007, -4.256], [2.007, 6.022, -4.256], [2.007, 2.007, -4.256], [0.0, 6.022, -2.844], [0.0, 2.007, -2.844], [4.015, 6.022, -2.844], [4.015, 2.007, -2.844], [0.0, 0.0, -1.422], [0.0, 4.015, -1.422], [4.015, 0.0, -1.422], [4.015, 4.015, -1.422], [6.022, 0.0, 0.0], [6.022, 4.015, 0.0], [2.007, 0.0, 0.0], [2.007, 4.015, 0.0], [6.022, 6.022, 1.411], [6.022, 2.007, 1.411], [2.007, 6.022, 1.411], [2.007, 2.007, 1.411], [0.0, 6.022, 2.822], [0.0, 2.007, 2.822], [4.015, 6.022, 2.822], [4.015, 2.007, 2.822], [0.0, 0.0, 4.245], [0.0, 4.015, 4.245], [4.015, 0.0, 4.245], [4.015, 4.015, 4.245], [6.022, -0.005, 5.671], [6.022, 4.011, 5.67], [2.008, -0.005, 5.672], [2.008, 4.011, 5.672], [2.005, 2.002, 7.078], [6.02, 2.004, 7.076], [2.005, 6.018, 7.08], [6.021, 6.017, 7.077], [8.026, 2.0, 8.498], [8.026, 6.014, 8.499], [4.014, 6.014, 8.498], [4.014, 1.999, 8.497], [-0.0, 4.006, 9.913], [8.032, 8.022, 9.911], [4.012, 4.006, 9.911], [4.011, 8.02, 9.911], [6.02, 4.003, 11.348], [2.007, -0.012, 11.353], [6.021, -0.012, 11.346], [2.007, 4.003, 11.352], [6.023, 1.995, 12.746], [6.022, 6.011, 12.746], [2.007, 1.996, 12.75], [2.008, 6.01, 12.75], [4.009, 1.98, 14.261], [4.009, 5.995, 14.261], [8.021, 1.978, 14.26], [8.02, 5.993, 14.26], [7.999, 4.013, 15.981], [3.985, 4.014, 15.981], [3.985, -0.001, 15.98], [7.999, -0.002, 15.981], [1.983, 2.028, 16.065], [1.983, 6.043, 16.065], [5.997, 2.028, 16.068], [5.997, 6.043, 16.068], [1.972, 4.039, 17.697], [7.996, 2.023, 17.804], [1.972, 0.024, 17.697], [7.996, 6.038, 17.804], [5.986, 4.039, 17.699], [3.981, 2.023, 17.804], [5.986, 0.024, 17.699], [3.981, 6.038, 17.804], [3.976, 4.035, 19.324], [1.97, 2.032, 19.345], [3.976, 0.02, 19.324], [1.97, 6.047, 19.345], [7.992, 4.036, 19.324], [5.985, 2.032, 19.345], [7.992, 0.021, 19.324], [5.985, 6.047, 19.345], [3.991, 4.022, 21.841], [1.987, 2.015, 21.823], [3.992, 0.007, 21.842], [1.987, 6.029, 21.823], [8.006, 4.022, 21.841], [6.002, 2.015, 21.824], [8.006, 0.007, 21.841], [6.002, 6.029, 21.824], [1.981, 4.025, 23.364], [8.011, 2.018, 23.469], [1.981, 0.01, 23.364], [8.011, 6.033, 23.47], [5.996, 4.025, 23.364], [3.996, 2.018, 23.469], [5.996, 0.01, 23.364], [3.996, 6.033, 23.47]]}, "structure_relaxed_in_r2scan": {"lattice_angstrom": [[8.029, 0.0, 0.0], [0.0, 8.029, 0.0], [-2.055, -2.016, 41.356]], "species": ["Ga", "Ga", "Ga", "Ga", "Ga", "Ga", "Ga", "Ga", "Ga", "Ga", "Ga", "Ga", "Ga", "Ga", "Ga", "Ga", "As", "As", "As", "As", "Al", "Al", "Al", "Al", "As", "As", "As", "As", "Ga", "Ga", "Ga", "Ga", "As", "As", "As", "As", "Al", "Al", "Al", "Al", "As", "As", "As", "As", "Ga", "Ga", "Ga", "Ga", "As", "As", "As", "As", "Al", "Al", "Al", "Al", "As", "As", "As", "As", "Ga", "Ga", "Ga", "Ga", "As", "As", "As", "As", "Al", "Al", "Al", "Al", "As", "As", "As", "As", "Ga", "Ga", "Ga", "Ga", "As", "As", "As", "As", "Ga", "Ga", "Ga", "Ga", "Ga", "Ga", "Ga", "Ga", "Ga", "Ga", "Ga", "Ga", "Ga", "Ga", "Ga", "Ga", "Cu", "Cu", "Cu", "Cu", "Cu", "Cu", "Cu", "Cu", "Ga", "Ga", "Ga", "Ga", "Ga", "Ga", "Ga", "Ga", "Ga", "Ga", "Ga", "Ga", "Ga", "Ga", "Ga", "Ga", "Cu", "Cu", "Cu", "Cu", "Cu", "Cu", "Cu", "Cu"], "cartesian_positions_angstrom": [[4.021, 4.027, -16.123], [0.006, 4.027, -16.123], [0.006, 8.042, -16.123], [4.021, 8.042, -16.123], [2.015, 6.037, -16.046], [6.029, 2.023, -16.046], [6.03, 6.037, -16.046], [2.015, 2.022, -16.046], [4.024, 6.028, -14.33], [8.039, 6.028, -14.33], [4.023, 2.014, -14.33], [8.038, 2.014, -14.33], [4.024, 8.035, -12.771], [0.009, 8.035, -12.771], [0.009, 4.02, -12.77], [4.024, 4.02, -12.77], [6.03, 8.034, -11.33], [2.016, 4.019, -11.33], [6.03, 4.019, -11.33], [2.016, 8.034, -11.33], [6.026, 6.026, -9.918], [2.011, 6.026, -9.918], [6.026, 2.011, -9.918], [2.011, 2.011, -9.918], [0.004, 2.01, -8.503], [4.018, 6.024, -8.503], [0.003, 6.024, -8.503], [4.018, 2.01, -8.503], [4.017, 4.017, -7.088], [0.002, 8.031, -7.088], [8.031, 4.017, -7.088], [4.017, 8.031, -7.088], [6.024, 0.0, -5.668], [6.024, 4.015, -5.668], [2.009, 0.0, -5.668], [2.009, 4.015, -5.668], [6.022, 6.022, -4.256], [6.022, 2.007, -4.256], [2.007, 6.022, -4.256], [2.007, 2.007, -4.256], [0.0, 6.022, -2.844], [0.0, 2.007, -2.844], [4.015, 6.022, -2.844], [4.015, 2.007, -2.844], [0.0, 0.0, -1.422], [0.0, 4.015, -1.422], [4.015, 0.0, -1.422], [4.015, 4.015, -1.422], [6.022, 0.0, 0.0], [6.022, 4.015, 0.0], [2.007, 0.0, 0.0], [2.007, 4.015, 0.0], [6.022, 6.022, 1.411], [6.022, 2.007, 1.411], [2.007, 6.022, 1.411], [2.007, 2.007, 1.411], [0.0, 6.022, 2.822], [0.0, 2.007, 2.822], [4.015, 6.022, 2.822], [4.015, 2.007, 2.822], [0.0, 0.0, 4.245], [0.0, 4.015, 4.245], [4.015, 0.0, 4.245], [4.015, 4.015, 4.245], [6.022, -0.003, 5.659], [6.022, 4.013, 5.66], [2.007, -0.003, 5.66], [2.007, 4.012, 5.66], [2.007, 2.005, 7.071], [6.022, 2.005, 7.07], [2.007, 6.019, 7.072], [6.022, 6.02, 7.07], [8.029, 2.004, 8.477], [8.029, 6.018, 8.478], [4.015, 6.018, 8.478], [4.015, 2.004, 8.477], [0.002, 4.011, 9.894], [8.032, 8.026, 9.893], [4.015, 4.011, 9.893], [4.015, 8.026, 9.893], [6.023, 4.013, 11.304], [2.009, -0.002, 11.306], [6.023, -0.002, 11.303], [2.008, 4.013, 11.306], [6.02, 2.006, 12.731], [6.02, 6.021, 12.731], [2.005, 2.006, 12.733], [2.005, 6.02, 12.734], [4.012, 2.012, 14.264], [4.012, 6.027, 14.264], [8.024, 2.011, 14.263], [8.024, 6.025, 14.263], [8.004, 4.016, 15.971], [3.989, 4.017, 15.971], [3.989, 0.002, 15.971], [8.004, 0.001, 15.971], [1.987, 2.005, 16.038], [1.987, 6.02, 16.038], [6.002, 2.005, 16.04], [6.002, 6.02, 16.04], [1.974, 4.022, 17.738], [7.997, 2.022, 17.825], [1.974, 0.007, 17.738], [7.997, 6.037, 17.825], [5.988, 4.022, 17.739], [3.981, 2.022, 17.825], [5.988, 0.007, 17.739], [3.981, 6.037, 17.825], [3.98, 4.029, 19.358], [1.973, 2.019, 19.386], [3.98, 0.014, 19.358], [1.973, 6.034, 19.386], [7.996, 4.029, 19.358], [5.988, 2.019, 19.386], [7.996, 0.014, 19.358], [5.988, 6.034, 19.386], [3.989, 4.024, 21.89], [1.979, 2.016, 21.871], [3.989, 0.009, 21.89], [1.979, 6.031, 21.87], [8.004, 4.024, 21.89], [5.994, 2.016, 21.87], [8.004, 0.009, 21.89], [5.994, 6.031, 21.87], [1.983, 4.024, 23.429], [7.997, 2.017, 23.518], [1.983, 0.009, 23.429], [7.997, 6.032, 23.518], [5.998, 4.024, 23.429], [3.983, 2.017, 23.518], [5.998, 0.009, 23.429], [3.983, 6.032, 23.518]]}}, {"contact_face": "(100)", "contact_strains_percent": [0.8, -1.2], "area_angstrom2": 64.5, "formula": "Al16As32Cu16Ga58", "electron_barrier_eV": 0.86, "hole_barrier_eV": 0.88, "interface_energy_J_per_m2": 0.83, "k_mesh": [4, 4, 1], "largest_force_eV_per_angstrom": 0.05, "relaxation_settled": true, "thickest_mixed_layer_angstrom": 0.0, "contact_atoms": 54, "contact_atoms_over_3.6_angstrom_from_the_semiconductors": 36, "structure_from_the_learned_potential": {"lattice_angstrom": [[8.029, 0.0, 0.0], [0.0, 8.029, 0.0], [-2.0, 2.018, 37.629]], "species": ["Ga", "Ga", "Ga", "Ga", "Ga", "Ga", "Ga", "Ga", "Cu", "Cu", "Cu", "Cu", "Ga", "Ga", "Ga", "Ga", "Ga", "Ga", "Ga", "Ga", "Ga", "Ga", "Ga", "As", "As", "As", "As", "Al", "Al", "Al", "Al", "As", "As", "As", "As", "Ga", "Ga", "Ga", "Ga", "As", "As", "As", "As", "Al", "Al", "Al", "Al", "As", "As", "As", "As", "Ga", "Ga", "Ga", "Ga", "As", "As", "As", "As", "Al", "Al", "Al", "Al", "As", "As", "As", "As", "Ga", "Ga", "Ga", "Ga", "As", "As", "As", "As", "Al", "Al", "Al", "Al", "As", "As", "As", "As", "Ga", "Ga", "Ga", "Ga", "Ga", "Ga", "Ga", "Ga", "Ga", "Ga", "Ga", "Cu", "Cu", "Cu", "Cu", "Ga", "Ga", "Ga", "Ga", "Ga", "Ga", "Ga", "Ga", "Cu", "Cu", "Cu", "Cu", "Ga", "Ga", "Ga", "Ga", "Ga", "Ga", "Ga", "Ga", "Cu", "Cu", "Cu", "Cu"], "cartesian_positions_angstrom": [[2.296, 4.193, -17.708], [6.166, 0.216, -17.628], [5.919, 3.883, -17.488], [0.243, 6.284, -17.445], [4.223, 2.093, -17.306], [8.027, 1.833, -17.291], [3.914, 6.021, -17.166], [2.043, 7.975, -17.125], [0.11, 4.083, -16.265], [6.15, 6.04, -16.052], [2.113, 2.2, -16.0], [4.148, 0.086, -15.636], [6.624, 0.29, -15.082], [2.252, 4.539, -15.06], [6.054, 3.82, -14.792], [0.009, 5.874, -14.389], [0.214, 2.148, -14.382], [4.006, 2.201, -14.385], [4.24, 5.944, -14.359], [4.069, 0.037, -12.96], [0.08, 7.933, -12.886], [4.026, 4.031, -12.662], [7.946, 3.998, -12.678], [2.079, 0.018, -11.465], [6.059, 8.031, -11.452], [1.97, 4.044, -11.302], [5.997, 4.0, -11.199], [2.008, 1.99, -9.955], [2.013, 6.083, -9.944], [6.02, 6.082, -9.918], [6.027, 1.939, -9.906], [4.004, 1.979, -8.53], [0.008, 6.058, -8.532], [0.015, 1.987, -8.528], [4.008, 6.05, -8.526], [0.008, 4.022, -7.115], [4.019, 4.014, -7.114], [4.006, 8.031, -7.071], [0.004, 8.034, -7.072], [6.021, 0.001, -5.663], [6.028, 4.015, -5.686], [2.006, -0.001, -5.654], [2.013, 4.015, -5.684], [6.022, 6.022, -4.256], [6.022, 2.007, -4.256], [2.007, 6.022, -4.256], [2.007, 2.007, -4.256], [0.0, 6.022, -2.844], [0.0, 2.007, -2.844], [4.015, 6.022, -2.844], [4.015, 2.007, -2.844], [0.0, 0.0, -1.422], [0.0, 4.015, -1.422], [4.015, 0.0, -1.422], [4.015, 4.015, -1.422], [6.022, 0.0, 0.0], [6.022, 4.015, 0.0], [2.007, 0.0, 0.0], [2.007, 4.015, 0.0], [6.022, 6.022, 1.411], [6.022, 2.007, 1.411], [2.007, 6.022, 1.411], [2.007, 2.007, 1.411], [0.0, 6.022, 2.822], [0.0, 2.007, 2.822], [4.015, 6.022, 2.822], [4.015, 2.007, 2.822], [0.0, 0.0, 4.245], [0.0, 4.015, 4.245], [4.015, 0.0, 4.245], [4.015, 4.015, 4.245], [6.006, 0.004, 5.679], [6.004, 4.005, 5.682], [2.026, 0.006, 5.682], [2.023, 3.998, 5.681], [2.078, 6.015, 7.061], [5.973, 6.021, 7.069], [5.97, 2.001, 7.094], [2.03, 2.003, 7.105], [0.019, 6.043, 8.359], [8.006, 2.044, 8.457], [4.003, 1.93, 8.611], [4.02, 5.978, 8.598], [8.016, -0.008, 9.812], [-0.0, 4.094, 9.836], [4.103, 3.931, 10.031], [3.98, 7.966, 10.102], [6.095, 7.796, 11.507], [1.813, -0.021, 11.538], [1.862, 3.794, 11.527], [6.145, 4.002, 11.551], [0.167, 5.987, 11.944], [7.5, 1.753, 12.217], [3.706, 5.43, 12.238], [3.931, 7.895, 12.783], [1.815, 1.891, 13.139], [5.989, 5.888, 13.225], [7.94, 3.908, 13.408], [4.067, 1.97, 14.257], [6.016, 0.097, 14.332], [2.174, 4.024, 14.401], [1.924, 7.809, 14.449], [5.764, 3.763, 14.631], [0.116, 6.13, 14.655], [3.808, 5.876, 14.788], [7.849, 1.707, 14.857], [3.993, 0.002, 16.029], [2.07, 1.9, 15.917], [5.987, 6.023, 15.976], [0.004, 3.953, 16.0], [6.146, 0.16, 17.332], [4.172, 2.146, 17.252], [0.147, 6.116, 17.312], [2.197, 4.103, 17.263], [7.945, 1.833, 17.505], [5.936, 3.86, 17.476], [1.876, 7.878, 17.488], [3.884, 5.898, 17.486], [4.023, 0.049, 18.857], [2.03, 2.029, 18.768], [6.069, 6.046, 18.767], [0.125, 3.953, 18.816]]}, "structure_relaxed_in_r2scan": {"lattice_angstrom": [[8.029, 0.0, 0.0], [0.0, 8.029, 0.0], [-1.992, 2.018, 37.63]], "species": ["Ga", "Ga", "Ga", "Ga", "Ga", "Ga", "Ga", "Ga", "Cu", "Cu", "Cu", "Cu", "Ga", "Ga", "Ga", "Ga", "Ga", "Ga", "Ga", "Ga", "Ga", "Ga", "Ga", "As", "As", "As", "As", "Al", "Al", "Al", "Al", "As", "As", "As", "As", "Ga", "Ga", "Ga", "Ga", "As", "As", "As", "As", "Al", "Al", "Al", "Al", "As", "As", "As", "As", "Ga", "Ga", "Ga", "Ga", "As", "As", "As", "As", "Al", "Al", "Al", "Al", "As", "As", "As", "As", "Ga", "Ga", "Ga", "Ga", "As", "As", "As", "As", "Al", "Al", "Al", "Al", "As", "As", "As", "As", "Ga", "Ga", "Ga", "Ga", "Ga", "Ga", "Ga", "Ga", "Ga", "Ga", "Ga", "Cu", "Cu", "Cu", "Cu", "Ga", "Ga", "Ga", "Ga", "Ga", "Ga", "Ga", "Ga", "Cu", "Cu", "Cu", "Cu", "Ga", "Ga", "Ga", "Ga", "Ga", "Ga", "Ga", "Ga", "Cu", "Cu", "Cu", "Cu"], "cartesian_positions_angstrom": [[2.282, 4.207, -17.729], [6.174, 0.224, -17.653], [5.915, 3.889, -17.495], [0.243, 6.272, -17.466], [4.232, 2.096, -17.301], [8.003, 1.865, -17.286], [3.919, 6.001, -17.142], [2.024, 7.964, -17.109], [0.113, 4.102, -16.241], [6.159, 6.037, -16.046], [2.088, 2.204, -16.024], [4.168, 0.07, -15.666], [6.63, 0.291, -15.08], [2.29, 4.487, -15.037], [6.032, 3.843, -14.773], [-0.001, 5.881, -14.385], [0.181, 2.152, -14.383], [4.006, 2.189, -14.42], [4.247, 5.947, -14.352], [4.068, 0.032, -12.986], [0.086, 7.928, -12.883], [4.012, 3.99, -12.683], [7.958, 3.98, -12.688], [2.09, 0.024, -11.458], [6.055, 8.034, -11.461], [1.974, 4.046, -11.301], [5.994, 3.996, -11.216], [2.014, 1.988, -9.958], [2.019, 6.088, -9.95], [6.021, 6.082, -9.941], [6.027, 1.938, -9.918], [4.009, 1.981, -8.517], [0.007, 6.054, -8.53], [0.015, 1.986, -8.521], [4.017, 6.048, -8.518], [0.008, 4.021, -7.123], [4.02, 4.014, -7.117], [4.006, 8.03, -7.075], [0.005, 8.031, -7.079], [6.021, 0.001, -5.667], [6.029, 4.016, -5.688], [2.005, -0.001, -5.657], [2.011, 4.016, -5.686], [6.022, 6.022, -4.256], [6.022, 2.007, -4.256], [2.007, 6.022, -4.256], [2.007, 2.007, -4.256], [0.0, 6.022, -2.844], [0.0, 2.007, -2.844], [4.015, 6.022, -2.844], [4.015, 2.007, -2.844], [0.0, 0.0, -1.422], [0.0, 4.015, -1.422], [4.015, 0.0, -1.422], [4.015, 4.015, -1.422], [6.022, 0.0, 0.0], [6.022, 4.015, 0.0], [2.007, 0.0, 0.0], [2.007, 4.015, 0.0], [6.022, 6.022, 1.411], [6.022, 2.007, 1.411], [2.007, 6.022, 1.411], [2.007, 2.007, 1.411], [0.0, 6.022, 2.822], [0.0, 2.007, 2.822], [4.015, 6.022, 2.822], [4.015, 2.007, 2.822], [0.0, 0.0, 4.245], [0.0, 4.015, 4.245], [4.015, 0.0, 4.245], [4.015, 4.015, 4.245], [6.008, -0.001, 5.667], [6.004, 4.007, 5.674], [2.022, 0.005, 5.667], [2.021, 3.999, 5.668], [2.075, 6.015, 7.067], [5.976, 6.021, 7.087], [5.96, 1.998, 7.099], [2.02, 2.002, 7.107], [0.025, 6.051, 8.372], [7.997, 2.047, 8.462], [3.988, 1.917, 8.602], [4.016, 5.984, 8.599], [8.028, 0.005, 9.837], [0.018, 4.094, 9.852], [4.123, 3.925, 10.018], [3.996, 7.963, 10.134], [6.097, 7.804, 11.507], [1.819, -0.008, 11.571], [1.869, 3.829, 11.54], [6.148, 4.004, 11.55], [0.156, 6.012, 11.92], [7.526, 1.72, 12.215], [3.738, 5.423, 12.204], [3.948, 7.873, 12.806], [1.801, 1.922, 13.154], [6.006, 5.886, 13.213], [7.925, 3.897, 13.399], [4.069, 1.992, 14.228], [6.026, 0.094, 14.313], [2.162, 4.043, 14.398], [1.914, 7.803, 14.425], [5.761, 3.771, 14.64], [0.122, 6.124, 14.676], [3.798, 5.874, 14.791], [7.83, 1.709, 14.896], [3.979, 0.009, 15.991], [2.063, 1.909, 15.909], [5.984, 6.028, 15.953], [0.016, 3.943, 15.997], [6.12, 0.149, 17.319], [4.187, 2.157, 17.207], [0.155, 6.117, 17.312], [2.2, 4.101, 17.281], [7.93, 1.826, 17.54], [5.939, 3.881, 17.474], [1.883, 7.889, 17.49], [3.887, 5.901, 17.486], [4.013, 0.056, 18.866], [2.037, 2.029, 18.788], [6.067, 6.049, 18.783], [0.122, 3.954, 18.827]]}}, {"contact_face": "(001)", "contact_strains_percent": [0.8, 0.8], "area_angstrom2": 80.6, "formula": "Al20As44Cu20Ga72", "electron_barrier_eV": 1.22, "hole_barrier_eV": 0.52, "interface_energy_J_per_m2": 0.88, "k_mesh": [4, 4, 1], "largest_force_eV_per_angstrom": 0.048, "relaxation_settled": true, "thickest_mixed_layer_angstrom": 0.0, "contact_atoms": 71, "contact_atoms_over_3.6_angstrom_from_the_semiconductors": 58, "structure_from_the_learned_potential": {"lattice_angstrom": [[4.015, 8.029, 0.0], [-8.029, 4.015, 0.0], [2.884, -2.86, 39.051]], "species": ["Ga", "Ga", "Ga", "Ga", "Ga", "Ga", "Ga", "Ga", "Ga", "Ga", "Ga", "Ga", "Ga", "Ga", "Ga", "As", "As", "As", "As", "As", "Al", "Al", "Al", "Al", "Al", "As", "As", "As", "As", "As", "Ga", "Ga", "Ga", "Ga", "Ga", "As", "As", "As", "As", "As", "Al", "Al", "Al", "Al", "Al", "As", "As", "As", "As", "As", "Ga", "Ga", "Ga", "Ga", "Ga", "As", "As", "As", "As", "As", "Al", "Al", "Al", "Al", "Al", "As", "As", "As", "As", "As", "Ga", "Ga", "Ga", "Ga", "Ga", "As", "As", "As", "As", "As", "Al", "Al", "Al", "Al", "Al", "As", "As", "As", "As", "As", "Ga", "Ga", "Ga", "Ga", "Ga", "As", "As", "As", "As", "Ga", "Ga", "Ga", "Ga", "Ga", "Ga", "Ga", "Ga", "Ga", "Ga", "Ga", "Ga", "Ga", "Ga", "Ga", "Ga", "Ga", "Cu", "Cu", "Cu", "Cu", "Cu", "Cu", "Cu", "Cu", "Cu", "Cu", "Ga", "Ga", "Ga", "Ga", "Ga", "Ga", "Ga", "Ga", "Ga", "Ga", "Ga", "Ga", "Ga", "Ga", "Ga", "Ga", "Ga", "Ga", "Ga", "Ga", "Cu", "Cu", "Cu", "Cu", "Cu", "Cu", "Cu", "Cu", "Cu", "Cu"], "cartesian_positions_angstrom": [[-2.767, 11.146, -15.08], [-0.683, 4.871, -15.002], [-0.267, 7.854, -14.954], [-3.217, 8.212, -14.983], [2.567, 7.459, -15.052], [-6.408, 5.845, -15.086], [2.078, 4.562, -15.059], [-1.046, 2.172, -15.017], [-3.624, 5.46, -14.891], [-3.919, 2.568, -14.888], [-3.963, 4.022, -12.817], [-4.039, 11.205, -12.731], [-3.993, 8.71, -12.641], [-0.03, 4.867, -12.572], [-0.023, 7.415, -12.551], [-6.022, 4.006, -11.458], [1.992, 4.045, -11.396], [2.045, 8.013, -11.369], [-2.012, 4.036, -11.344], [-2.026, 8.027, -11.279], [-6.048, 6.016, -10.014], [-1.978, 2.002, -9.964], [-1.941, 10.071, -9.938], [2.016, 6.026, -9.912], [-2.082, 6.02, -9.886], [0.013, 2.007, -8.546], [-3.98, 10.047, -8.534], [-0.02, 6.022, -8.526], [-3.973, 2.013, -8.521], [-4.083, 6.023, -8.514], [0.002, 4.018, -7.107], [-4.006, 12.044, -7.106], [-4.018, 8.042, -7.103], [0.002, 8.028, -7.1], [-4.016, 4.016, -7.092], [-6.022, 4.012, -5.666], [2.006, 4.018, -5.672], [2.014, 8.028, -5.675], [-2.003, 4.016, -5.672], [-2.007, 8.028, -5.673], [-2.007, 10.037, -4.256], [-6.022, 6.022, -4.256], [2.007, 6.022, -4.256], [-2.007, 2.007, -4.256], [-2.007, 6.022, -4.256], [0.0, 10.037, -2.844], [-4.015, 6.022, -2.844], [-4.015, 10.037, -2.844], [0.0, 2.007, -2.844], [0.0, 6.022, -2.844], [-4.015, 4.015, -1.422], [-4.015, 8.029, -1.422], [0.0, 0.0, -1.422], [0.0, 4.015, -1.422], [0.0, 8.029, -1.422], [-6.022, 4.015, 0.0], [2.007, 4.015, 0.0], [2.007, 8.029, 0.0], [-2.007, 4.015, 0.0], [-2.007, 8.029, 0.0], [-2.007, 10.037, 1.411], [-6.022, 6.022, 1.411], [2.007, 6.022, 1.411], [-2.007, 2.007, 1.411], [-2.007, 6.022, 1.411], [0.0, 10.037, 2.822], [-4.015, 6.022, 2.822], [-4.015, 10.037, 2.822], [0.0, 2.007, 2.822], [0.0, 6.022, 2.822], [-4.015, 4.015, 4.245], [-4.015, 8.029, 4.245], [0.0, 0.0, 4.245], [0.0, 4.015, 4.245], [0.0, 8.029, 4.245], [-6.023, 4.005, 5.672], [2.006, 4.02, 5.68], [2.008, 8.029, 5.676], [-2.003, 4.005, 5.673], [-2.006, 8.028, 5.676], [-6.036, 6.014, 7.07], [-1.99, 6.014, 7.073], [-2.009, 10.033, 7.092], [-2.009, 2.003, 7.09], [2.005, 6.031, 7.097], [-4.012, 5.974, 8.455], [-4.013, 10.035, 8.509], [-0.001, 1.991, 8.503], [-0.0, 10.005, 8.513], [-0.003, 6.064, 8.521], [-4.016, 7.966, 9.848], [-0.0, 4.03, 9.877], [-3.984, 3.989, 9.901], [3.991, 8.019, 9.968], [0.035, 8.041, 10.031], [-5.997, 8.019, 11.291], [-5.998, 3.953, 11.337], [-1.982, 4.024, 11.334], [-2.068, 8.067, 11.369], [2.057, 8.145, 11.488], [-6.016, 6.007, 12.603], [2.822, 5.898, 12.717], [-2.011, 6.002, 12.723], [-2.709, 10.044, 12.768], [-2.039, 2.124, 12.908], [0.466, 6.964, 13.065], [-3.471, 2.915, 14.924], [-0.615, 2.549, 14.971], [-3.079, 5.811, 14.953], [2.936, 7.77, 15.07], [-6.304, 3.274, 15.041], [-0.302, 5.349, 15.044], [-2.621, 8.616, 15.112], [-5.492, 9.005, 15.05], [-5.881, 6.14, 15.012], [0.123, 8.259, 15.17], [-3.888, 10.163, 16.762], [-4.276, 7.35, 16.629], [-4.631, 4.544, 16.569], [-1.021, 9.819, 16.777], [1.33, 6.541, 16.767], [0.973, 3.732, 16.638], [-7.462, 4.985, 16.663], [-1.463, 6.92, 16.731], [-1.902, 4.16, 16.648], [-2.244, 1.382, 16.736], [-6.275, 3.389, 18.263], [-2.668, 8.548, 18.284], [-3.083, 5.754, 18.293], [-3.453, 2.992, 18.286], [2.962, 7.785, 18.296], [-5.481, 8.934, 18.314], [-5.845, 6.149, 18.285], [0.15, 8.155, 18.304], [-0.267, 5.309, 18.315], [-0.633, 2.57, 18.267], [-6.337, 3.373, 20.748], [-2.705, 8.556, 20.778], [-3.049, 5.791, 20.785], [-3.415, 2.951, 20.748], [2.946, 7.757, 20.786], [-5.501, 8.972, 20.831], [-5.909, 6.193, 20.787], [0.2, 8.148, 20.786], [-0.201, 5.341, 20.815], [-0.6, 2.555, 20.772], [-3.884, 10.209, 22.399], [-4.301, 7.383, 22.423], [-4.677, 4.558, 22.213], [-1.063, 9.796, 22.187], [1.348, 6.564, 22.501], [0.974, 3.729, 22.549], [-7.529, 4.967, 22.416], [-1.426, 6.969, 22.333], [-1.823, 4.126, 22.321], [-2.2, 1.352, 22.363]]}, "structure_relaxed_in_r2scan": {"lattice_angstrom": [[4.015, 8.029, 0.0], [-8.029, 4.015, 0.0], [2.887, -2.863, 39.079]], "species": ["Ga", "Ga", "Ga", "Ga", "Ga", "Ga", "Ga", "Ga", "Ga", "Ga", "Ga", "Ga", "Ga", "Ga", "Ga", "As", "As", "As", "As", "As", "Al", "Al", "Al", "Al", "Al", "As", "As", "As", "As", "As", "Ga", "Ga", "Ga", "Ga", "Ga", "As", "As", "As", "As", "As", "Al", "Al", "Al", "Al", "Al", "As", "As", "As", "As", "As", "Ga", "Ga", "Ga", "Ga", "Ga", "As", "As", "As", "As", "As", "Al", "Al", "Al", "Al", "Al", "As", "As", "As", "As", "As", "Ga", "Ga", "Ga", "Ga", "Ga", "As", "As", "As", "As", "As", "Al", "Al", "Al", "Al", "Al", "As", "As", "As", "As", "As", "Ga", "Ga", "Ga", "Ga", "Ga", "As", "As", "As", "As", "Ga", "Ga", "Ga", "Ga", "Ga", "Ga", "Ga", "Ga", "Ga", "Ga", "Ga", "Ga", "Ga", "Ga", "Ga", "Ga", "Ga", "Cu", "Cu", "Cu", "Cu", "Cu", "Cu", "Cu", "Cu", "Cu", "Cu", "Ga", "Ga", "Ga", "Ga", "Ga", "Ga", "Ga", "Ga", "Ga", "Ga", "Ga", "Ga", "Ga", "Ga", "Ga", "Ga", "Ga", "Ga", "Ga", "Ga", "Cu", "Cu", "Cu", "Cu", "Cu", "Cu", "Cu", "Cu", "Cu", "Cu"], "cartesian_positions_angstrom": [[-2.766, 11.13, -15.093], [-0.693, 4.905, -15.028], [-0.271, 7.851, -14.978], [-3.215, 8.219, -15.005], [2.547, 7.471, -15.048], [-6.397, 5.856, -15.104], [2.073, 4.58, -15.078], [-1.07, 2.186, -14.992], [-3.614, 5.486, -14.88], [-3.934, 2.535, -14.886], [-3.963, 4.039, -12.816], [-4.025, 11.248, -12.692], [-3.971, 8.696, -12.637], [-0.034, 4.791, -12.58], [-0.035, 7.397, -12.557], [-6.014, 4.017, -11.434], [2.005, 4.041, -11.384], [2.034, 8.005, -11.354], [-2.018, 4.016, -11.325], [-2.021, 8.032, -11.265], [-6.046, 6.023, -9.988], [-1.982, 1.992, -9.94], [-1.935, 10.073, -9.92], [2.018, 6.018, -9.894], [-2.08, 6.014, -9.879], [0.013, 2.005, -8.527], [-3.977, 10.048, -8.52], [-0.02, 6.018, -8.515], [-3.971, 2.012, -8.498], [-4.08, 6.023, -8.499], [0.001, 4.015, -7.097], [-4.008, 12.045, -7.095], [-4.016, 8.042, -7.094], [0.0, 8.022, -7.09], [-4.015, 4.018, -7.08], [-6.022, 4.013, -5.664], [2.006, 4.019, -5.671], [2.011, 8.029, -5.672], [-2.004, 4.016, -5.669], [-2.008, 8.028, -5.671], [-2.007, 10.037, -4.256], [-6.022, 6.022, -4.256], [2.007, 6.022, -4.256], [-2.007, 2.007, -4.256], [-2.007, 6.022, -4.256], [0.0, 10.037, -2.844], [-4.015, 6.022, -2.844], [-4.015, 10.037, -2.844], [0.0, 2.007, -2.844], [0.0, 6.022, -2.844], [-4.015, 4.015, -1.422], [-4.015, 8.029, -1.422], [0.0, 0.0, -1.422], [0.0, 4.015, -1.422], [0.0, 8.029, -1.422], [-6.022, 4.015, 0.0], [2.007, 4.015, 0.0], [2.007, 8.029, 0.0], [-2.007, 4.015, 0.0], [-2.007, 8.029, 0.0], [-2.007, 10.037, 1.411], [-6.022, 6.022, 1.411], [2.007, 6.022, 1.411], [-2.007, 2.007, 1.411], [-2.007, 6.022, 1.411], [0.0, 10.037, 2.822], [-4.015, 6.022, 2.822], [-4.015, 10.037, 2.822], [0.0, 2.007, 2.822], [0.0, 6.022, 2.822], [-4.015, 4.015, 4.245], [-4.015, 8.029, 4.245], [0.0, 0.0, 4.245], [0.0, 4.015, 4.245], [0.0, 8.029, 4.245], [-6.024, 4.004, 5.662], [2.006, 4.022, 5.672], [2.009, 8.027, 5.666], [-2.003, 4.005, 5.662], [-2.007, 8.032, 5.666], [-6.035, 6.014, 7.061], [-1.984, 6.015, 7.062], [-2.01, 10.035, 7.091], [-2.01, 2.001, 7.084], [2.008, 6.029, 7.096], [-4.009, 5.97, 8.438], [-4.011, 10.041, 8.511], [-0.001, 1.997, 8.492], [0.0, 10.004, 8.505], [-0.003, 6.072, 8.51], [-4.017, 7.959, 9.833], [-0.011, 4.037, 9.856], [-3.986, 3.99, 9.885], [3.983, 8.035, 9.967], [0.038, 8.049, 10.031], [-6.008, 8.029, 11.251], [-5.993, 3.964, 11.32], [-1.988, 4.043, 11.31], [-2.072, 8.077, 11.347], [2.046, 8.136, 11.5], [-6.008, 6.023, 12.592], [2.834, 5.891, 12.664], [-2.03, 6.02, 12.718], [-2.698, 10.057, 12.729], [-2.012, 2.152, 12.89], [0.486, 6.953, 13.106], [-3.494, 2.93, 14.92], [-0.579, 2.545, 14.946], [-3.097, 5.804, 14.951], [2.972, 7.757, 15.193], [-6.304, 3.259, 15.029], [-0.315, 5.338, 15.06], [-2.627, 8.59, 15.123], [-5.501, 9.027, 15.016], [-5.867, 6.174, 15.015], [0.099, 8.277, 15.19], [-3.894, 10.139, 16.778], [-4.277, 7.356, 16.65], [-4.647, 4.542, 16.59], [-1.03, 9.823, 16.811], [1.301, 6.517, 16.763], [0.994, 3.739, 16.639], [-7.42, 5.004, 16.68], [-1.464, 6.899, 16.759], [-1.909, 4.15, 16.65], [-2.234, 1.407, 16.739], [-6.291, 3.409, 18.272], [-2.663, 8.538, 18.302], [-3.081, 5.744, 18.297], [-3.453, 2.997, 18.286], [2.958, 7.796, 18.284], [-5.477, 8.925, 18.312], [-5.834, 6.149, 18.29], [0.153, 8.152, 18.29], [-0.275, 5.278, 18.327], [-0.623, 2.58, 18.259], [-6.346, 3.37, 20.756], [-2.728, 8.546, 20.785], [-3.042, 5.8, 20.802], [-3.405, 2.954, 20.756], [2.945, 7.744, 20.786], [-5.521, 8.962, 20.841], [-5.944, 6.179, 20.79], [0.203, 8.15, 20.794], [-0.206, 5.367, 20.825], [-0.599, 2.564, 20.771], [-3.875, 10.201, 22.372], [-4.322, 7.365, 22.412], [-4.686, 4.55, 22.22], [-1.068, 9.802, 22.181], [1.359, 6.555, 22.482], [0.952, 3.737, 22.547], [-7.541, 4.958, 22.43], [-1.43, 6.996, 22.339], [-1.823, 4.128, 22.323], [-2.193, 1.349, 22.366]]}}, {"contact_face": "(001)", "contact_strains_percent": [-4.9, -4.9], "area_angstrom2": 64.5, "formula": "Al16As32Cu18Ga70", "electron_barrier_eV": 0.86, "hole_barrier_eV": 0.88, "interface_energy_J_per_m2": 0.76, "rough_electron_barriers_at_the_semiconductors_upper_and_lower_faces_from_the_field_in_its_middle_eV": [0.94, 0.77], "k_mesh": [4, 4, 1], "largest_force_eV_per_angstrom": 0.045, "relaxation_settled": true, "thickest_mixed_layer_angstrom": 0.0, "contact_atoms": 72, "contact_atoms_over_3.6_angstrom_from_the_semiconductors": 58, "structure_from_the_learned_potential": {"lattice_angstrom": [[8.029, 0.0, 0.0], [0.0, 8.029, 0.0], [-2.018, -2.018, 40.307]], "species": ["Ga", "Ga", "Ga", "Ga", "Ga", "Ga", "Ga", "Ga", "Ga", "Ga", "Ga", "Ga", "Ga", "Ga", "Ga", "Ga", "Ga", "Ga", "As", "As", "Al", "Al", "Al", "Al", "As", "As", "As", "As", "Ga", "Ga", "Ga", "Ga", "As", "As", "As", "As", "Al", "Al", "Al", "Al", "As", "As", "As", "As", "Ga", "Ga", "Ga", "Ga", "As", "As", "As", "As", "Al", "Al", "Al", "Al", "As", "As", "As", "As", "Ga", "Ga", "Ga", "Ga", "As", "As", "As", "As", "Al", "Al", "Al", "Al", "As", "As", "As", "As", "Ga", "Ga", "Ga", "Ga", "As", "As", "Ga", "Ga", "Ga", "Ga", "Ga", "Ga", "Ga", "Ga", "Ga", "Ga", "Ga", "Ga", "Ga", "Ga", "Ga", "Ga", "Ga", "Ga", "Cu", "Cu", "Cu", "Cu", "Cu", "Cu", "Cu", "Cu", "Cu", "Ga", "Ga", "Ga", "Ga", "Ga", "Ga", "Ga", "Ga", "Ga", "Ga", "Ga", "Ga", "Ga", "Ga", "Ga", "Ga", "Ga", "Ga", "Cu", "Cu", "Cu", "Cu", "Cu", "Cu", "Cu", "Cu", "Cu"], "cartesian_positions_angstrom": [[2.0, 3.324, -15.484], [2.002, 0.694, -15.484], [2.006, 6.026, -15.436], [4.66, 0.664, -15.404], [4.658, 3.347, -15.403], [7.371, 3.347, -15.405], [7.372, 0.663, -15.402], [7.316, 6.02, -15.304], [4.725, 6.021, -15.3], [0.701, 6.028, -13.13], [3.302, 6.019, -13.122], [2.031, 2.015, -13.02], [4.209, 3.596, -12.965], [4.206, 0.414, -12.969], [7.856, 0.444, -12.966], [7.856, 3.584, -12.969], [2.009, 7.822, -11.571], [2.007, 4.226, -11.566], [6.03, 0.103, -11.349], [6.032, 3.928, -11.346], [2.007, 2.009, -10.052], [6.025, 6.032, -10.025], [6.021, 2.015, -9.848], [2.012, 6.029, -9.787], [3.971, 2.011, -8.543], [0.044, 2.01, -8.542], [7.977, 6.026, -8.512], [4.073, 6.026, -8.512], [4.013, 0.016, -7.089], [0.005, 0.014, -7.088], [0.005, 4.009, -7.089], [4.013, 4.008, -7.089], [6.024, 0.009, -5.674], [6.024, 4.006, -5.674], [2.01, -0.005, -5.671], [2.009, 4.021, -5.672], [6.022, 6.022, -4.256], [6.022, 2.007, -4.256], [2.007, 6.022, -4.256], [2.007, 2.007, -4.256], [0.0, 6.022, -2.844], [0.0, 2.007, -2.844], [4.015, 6.022, -2.844], [4.015, 2.007, -2.844], [0.0, 0.0, -1.422], [0.0, 4.015, -1.422], [4.015, 0.0, -1.422], [4.015, 4.015, -1.422], [6.022, 0.0, 0.0], [6.022, 4.015, 0.0], [2.007, 0.0, 0.0], [2.007, 4.015, 0.0], [6.022, 6.022, 1.411], [6.022, 2.007, 1.411], [2.007, 6.022, 1.411], [2.007, 2.007, 1.411], [0.0, 6.022, 2.822], [0.0, 2.007, 2.822], [4.015, 6.022, 2.822], [4.015, 2.007, 2.822], [0.0, 0.0, 4.245], [0.0, 4.015, 4.245], [4.015, 0.0, 4.245], [4.015, 4.015, 4.245], [6.016, -0.003, 5.674], [6.031, 4.011, 5.678], [2.014, -0.004, 5.674], [2.0, 4.011, 5.678], [2.011, 2.002, 7.079], [6.016, 6.02, 7.079], [2.011, 6.019, 7.08], [6.016, 2.002, 7.08], [8.028, 6.065, 8.505], [8.029, 1.95, 8.505], [4.013, 5.972, 8.506], [4.013, 2.039, 8.507], [8.023, 4.006, 9.809], [4.015, 8.02, 9.823], [8.028, 8.022, 10.026], [4.014, 4.004, 10.034], [5.911, 8.019, 11.357], [2.117, 8.015, 11.356], [1.806, 4.001, 11.53], [6.207, 4.004, 11.53], [2.424, 6.179, 12.962], [5.609, 6.178, 12.958], [2.415, 1.822, 12.963], [5.6, 1.825, 12.962], [4.006, 3.999, 13.05], [8.023, 2.706, 13.135], [0.0, 5.301, 13.139], [8.015, 1.29, 15.306], [8.011, 6.722, 15.304], [5.334, 6.662, 15.395], [5.338, 1.346, 15.399], [2.656, 6.663, 15.401], [2.658, 1.348, 15.402], [8.012, 4.004, 15.446], [2.684, 4.004, 15.499], [5.314, 4.003, 15.5], [1.307, 5.371, 17.184], [1.307, 2.64, 17.186], [1.329, 8.02, 17.128], [6.688, 5.374, 17.182], [6.688, 2.637, 17.184], [6.667, 8.019, 17.124], [3.998, 5.371, 17.216], [3.998, 2.639, 17.219], [3.998, 8.02, 17.113], [2.657, 6.695, 18.904], [2.653, 4.003, 18.898], [2.657, 1.31, 18.905], [8.012, 6.697, 18.898], [8.011, 4.003, 18.899], [8.012, 1.309, 18.898], [5.338, 6.695, 18.904], [5.343, 4.003, 18.898], [5.338, 1.309, 18.905], [2.678, 6.678, 21.404], [2.679, 4.003, 21.409], [2.678, 1.328, 21.404], [8.017, 6.672, 21.412], [8.016, 4.002, 21.411], [8.017, 1.334, 21.413], [5.327, 6.679, 21.404], [5.324, 4.003, 21.41], [5.328, 1.328, 21.405], [1.352, 5.327, 23.126], [1.352, 2.683, 23.129], [1.348, 8.02, 23.097], [6.648, 5.328, 23.127], [6.649, 2.684, 23.128], [6.653, 8.02, 23.098], [4.0, 5.352, 23.172], [3.999, 2.66, 23.172], [4.0, 8.02, 23.19]]}, "structure_relaxed_in_r2scan": {"lattice_angstrom": [[8.029, 0.0, 0.0], [0.0, 8.029, 0.0], [-2.021, -2.019, 40.364]], "species": ["Ga", "Ga", "Ga", "Ga", "Ga", "Ga", "Ga", "Ga", "Ga", "Ga", "Ga", "Ga", "Ga", "Ga", "Ga", "Ga", "Ga", "Ga", "As", "As", "Al", "Al", "Al", "Al", "As", "As", "As", "As", "Ga", "Ga", "Ga", "Ga", "As", "As", "As", "As", "Al", "Al", "Al", "Al", "As", "As", "As", "As", "Ga", "Ga", "Ga", "Ga", "As", "As", "As", "As", "Al", "Al", "Al", "Al", "As", "As", "As", "As", "Ga", "Ga", "Ga", "Ga", "As", "As", "As", "As", "Al", "Al", "Al", "Al", "As", "As", "As", "As", "Ga", "Ga", "Ga", "Ga", "As", "As", "Ga", "Ga", "Ga", "Ga", "Ga", "Ga", "Ga", "Ga", "Ga", "Ga", "Ga", "Ga", "Ga", "Ga", "Ga", "Ga", "Ga", "Ga", "Cu", "Cu", "Cu", "Cu", "Cu", "Cu", "Cu", "Cu", "Cu", "Ga", "Ga", "Ga", "Ga", "Ga", "Ga", "Ga", "Ga", "Ga", "Ga", "Ga", "Ga", "Ga", "Ga", "Ga", "Ga", "Ga", "Ga", "Cu", "Cu", "Cu", "Cu", "Cu", "Cu", "Cu", "Cu", "Cu"], "cartesian_positions_angstrom": [[2.007, 3.332, -15.464], [2.007, 0.686, -15.464], [2.007, 6.024, -15.485], [4.674, 0.673, -15.432], [4.674, 3.344, -15.433], [7.37, 3.344, -15.432], [7.371, 0.673, -15.431], [7.332, 6.023, -15.363], [4.71, 6.023, -15.364], [0.675, 6.024, -13.181], [3.333, 6.021, -13.182], [2.013, 2.009, -12.88], [4.184, 3.546, -12.987], [4.183, 0.469, -12.987], [7.866, 0.479, -12.986], [7.866, 3.541, -12.986], [2.009, 7.83, -11.555], [2.008, 4.215, -11.554], [6.024, 0.096, -11.387], [6.024, 3.923, -11.387], [2.009, 2.008, -10.015], [6.024, 6.024, -10.055], [6.022, 2.01, -9.872], [2.009, 6.023, -9.816], [3.986, 2.009, -8.518], [0.031, 2.009, -8.519], [7.974, 6.024, -8.523], [4.074, 6.024, -8.523], [4.023, 0.004, -7.093], [-0.006, 0.004, -7.093], [-0.005, 4.013, -7.093], [4.023, 4.014, -7.093], [6.023, 0.005, -5.667], [6.023, 4.01, -5.667], [2.009, -0.006, -5.678], [2.009, 4.022, -5.678], [6.022, 6.022, -4.256], [6.022, 2.007, -4.256], [2.007, 6.022, -4.256], [2.007, 2.007, -4.256], [0.0, 6.022, -2.844], [0.0, 2.007, -2.844], [4.015, 6.022, -2.844], [4.015, 2.007, -2.844], [0.0, 0.0, -1.422], [0.0, 4.015, -1.422], [4.015, 0.0, -1.422], [4.015, 4.015, -1.422], [6.022, 0.0, 0.0], [6.022, 4.015, 0.0], [2.007, 0.0, 0.0], [2.007, 4.015, 0.0], [6.022, 6.022, 1.411], [6.022, 2.007, 1.411], [2.007, 6.022, 1.411], [2.007, 2.007, 1.411], [0.0, 6.022, 2.822], [0.0, 2.007, 2.822], [4.015, 6.022, 2.822], [4.015, 2.007, 2.822], [0.0, 0.0, 4.245], [0.0, 4.015, 4.245], [4.015, 0.0, 4.245], [4.015, 4.015, 4.245], [6.02, -0.003, 5.654], [6.031, 4.011, 5.668], [2.009, -0.003, 5.655], [1.998, 4.011, 5.668], [2.009, 1.995, 7.079], [6.017, 6.027, 7.078], [2.009, 6.027, 7.079], [6.017, 1.995, 7.079], [8.027, 6.064, 8.502], [8.028, 1.953, 8.502], [4.013, 5.976, 8.486], [4.013, 2.041, 8.487], [8.024, 4.008, 9.829], [4.012, 8.023, 9.812], [8.027, 8.023, 10.026], [4.01, 4.008, 10.03], [5.913, 8.021, 11.36], [2.112, 8.02, 11.36], [1.816, 4.005, 11.524], [6.204, 4.005, 11.527], [2.47, 6.176, 12.949], [5.551, 6.177, 12.949], [2.47, 1.836, 12.95], [5.547, 1.834, 12.95], [4.009, 4.006, 12.999], [8.023, 2.678, 13.179], [-0.004, 5.33, 13.179], [8.015, 1.301, 15.348], [8.015, 6.71, 15.347], [5.333, 6.67, 15.401], [5.333, 1.339, 15.402], [2.669, 6.67, 15.401], [2.668, 1.339, 15.402], [8.015, 4.005, 15.475], [2.681, 4.004, 15.473], [5.321, 4.005, 15.473], [1.316, 5.38, 17.198], [1.316, 2.629, 17.198], [1.335, 8.019, 17.146], [6.686, 5.381, 17.199], [6.685, 2.629, 17.199], [6.666, 8.019, 17.146], [4.001, 5.357, 17.222], [4.0, 2.652, 17.222], [4.001, 8.019, 17.164], [2.668, 6.679, 18.91], [2.649, 4.004, 18.899], [2.668, 1.329, 18.909], [8.015, 6.69, 18.915], [8.015, 4.004, 18.878], [8.015, 1.319, 18.914], [5.333, 6.68, 18.91], [5.352, 4.004, 18.899], [5.333, 1.329, 18.91], [2.663, 6.687, 21.43], [2.67, 4.004, 21.421], [2.663, 1.321, 21.43], [8.017, 6.671, 21.446], [8.016, 4.004, 21.451], [8.016, 1.338, 21.446], [5.34, 6.686, 21.43], [5.333, 4.004, 21.422], [5.34, 1.322, 21.43], [1.36, 5.331, 23.14], [1.36, 2.678, 23.14], [1.337, 8.019, 23.131], [6.643, 5.331, 23.14], [6.643, 2.678, 23.14], [6.665, 8.019, 23.13], [4.002, 5.353, 23.188], [4.001, 2.656, 23.187], [4.002, 8.019, 23.172]]}}], "notes_on_the_results": {"notes": ["the search could add or remove atoms at the chemical potentials given, as if from a reservoir, and the interface energy includes what that gained; had the two crystals been their only source, with pure elements left over or the alloy's proportions shifted, the same cells would give 0.92 J/m², or less if those elements reacted in turn", "along (001) this ordered alloy is a stack of pure planes, and the search tried only three of each face's four endings, so which parent compound's layer meets the contact, and a surplus of up to a plane, may come from that limit or from only a slight preference"]}, "run_times": ["structure search with the learned potential PET-MAD, 4 runs (122 to 156 atoms): 673 to 901 s each on 16 vCPUs (AMD EPYC, Intel Xeon).", "r²SCAN relaxation in our DFT code, 4 runs (122 to 156 atoms): 167 to 285 s each on 16 vCPUs (AMD EPYC, Intel Xeon).", "r²SCAN single point in our DFT code (132 atoms): 1,215 s on 16 vCPUs (Intel Xeon).", "r²SCAN single point in our DFT code, 2 runs (122 to 136 atoms): 164 to 406 s each on 16 vCPUs (AMD EPYC, Intel Xeon).", "r²SCAN single point in our DFT code (156 atoms): 373 s on 60 vCPUs (AMD EPYC)."]}